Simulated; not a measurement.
{"formula": "Ag3NbTe4", "space_group": "P-43m", "property": "Bader charges", "method": {"name": "r²SCAN+rVV10, with Bader's analysis of the density", "program": "our DFT code", "known_error": "In our tests on over 100 crystals, our DFT code's and VASP's mean charges of an element differed by 0.01 e in the median, and by about 0.3 e at most, in perchlorates, where our DFT code's match a calculation with all the electrons."}, "notes": ["A Bader charge is not an oxidation state: in a salt it's usually smaller, and in an alloy it also counts how the atoms share the space.", "Our own script averages the atoms' charges, and gives any maximum of the density on a bond between two like atoms of a non-metal or metalloid to those atoms.", "The values leave out spin–orbit coupling.", "The remaining notes are on the crystal's structure and ground state.", "r²SCAN+rVV10 puts Cu's and Ag's filled d levels too high, so such a compound's gap is typically 0.6 to 1.1 eV too narrow, and can close."], "structure": {"cell": {"a": 6.336}, "sites": [["Ag", "3c", 0, 0.5, 0.5], ["Nb", "1b", 0.5, 0.5, 0.5], ["Te", "4e", 0.2533, 0.2533, 0.2533]], "relaxed_in": "r²SCAN+rVV10", "starting_structure": "a calculated one, made by putting other elements into a structure from the Materials Project or the Crystallography Open Database and relaxing it with the learned potential PET-OMat"}, "values": {"mean_charges_e": {"Ag": 0.04, "Nb": 1.32, "Te": -0.36}, "mean_basin_volumes_Å3": {"Ag": 23.6, "Nb": 17.0, "Te": 41.6}}, "ground_state": {"method": "r²SCAN+rVV10", "program": "our DFT code", "energy_above_hull_meV_per_atom": 9, "magnetic_order": "none"}, "run_times": {"this_property": ["Our DFT code, r²SCAN+rVV10 single point with Bader charges (8 atoms, 256 k-points): 21 s on 4 vCPUs (AMD EPYC)."]}}